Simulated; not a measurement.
{"formula": "LaInBi2", "space_group": "P4/mmm", "property": "optical response and colour of a metal", "method": {"name": "r²SCAN+rVV10", "program": "dft", "known_error": "In our tests on 21 metals, its reflectance near 633 nm missed the measured one by 4 percentage points in the median, but by 19 to 28 in copper, TiN and AuAl₂, and in an earlier test by 38 in VN."}, "notes": ["The spectrum is that of independent particles, without local fields or spin–orbit coupling. The free electrons' damping isn't calculated, but taken as 0.1 eV. The transitions between bands are smeared by 0.1 eV, and their lifetimes, which would smooth peaks and dips, are left out.", "A reflectance is a flat surface's at normal incidence, and the colour is that of its mirror reflection in daylight. They and ε are means over polarisations. The film is free-standing and has that mean ε, and the sunlight is AM1.5G. The sphere is far smaller than the wavelength, and a value for a range is a mean over photon energy.", "r²SCAN+rVV10 misplaces the f levels of La, so the transitions from or to them are unreliable.", "The lowest plasmon is taken as the first energy at which ε₁ rises through zero with an ε₂ under 2, or under 5 if that zero is sharp. The strongest peak of energy loss can lie far higher. Over 8 eV ε₁ often grazes zero, so the plasmon can be many eV wide, and another zero could have counted. Its energy hasn't been tested against measurement."], "structure": {"cell": {"a": 5.07, "c": 4.601}, "sites": [["La", "1a", 0, 0, 0], ["In", "1c", 0.5, 0.5, 0], ["Bi", "2e", 0, 0.5, 0.5]], "relaxed_in": "r²SCAN+rVV10", "starting_structure": "a calculated one from the Alexandria database"}, "values": {"unscreened_plasma_energy_of_free_electrons_eV": 6.72, "least_unscreened_plasma_energy_over_polarisations_eV": 5.32, "polarisation_of_plasmon_and_onset": "across c", "lowest_plasmon_eV": 12.58, "interband_onset_eV": null, "reflectance_percent": {"450 nm": 57, "550 nm": 60, "633 nm": 65, "650 nm": 65}, "permittivity_at_633_nm": {"ε1": -8.7, "ε2": 15}, "interband_ε2": {"0.5 eV": 99, "0.75 eV": 60, "1 eV": 38, "1.25 eV": 20, "1.5 eV": 13, "2 eV": 14, "3 eV": 14, "5 eV": 6.6}, "plasmonic_quality_−ε1/ε2_at_633_nm": 0.58, "colour_CIELAB": {"L*": 82, "a*": 2, "b*": 3, "C*": 4}, "sunlight_absorbed_by_an_opaque_piece_percent": 27, "daylight_through_a_10_nm_film_percent": 27, "width_of_hyperbolic_range_eV": 0.0, "absorption_of_a_small_sphere_in_water_um2_per_um3": {"400 to 700 nm": 17, "700 to 1350 nm": 3.3}, "mean_interband_ε2_from_800_to_2500_nm": 41}, "ground_state": {"method": "r²SCAN+rVV10", "program": "dft", "energy_above_hull_meV_per_atom": 30, "magnetic_order": "none"}, "notes_on_the_results": {"notes": ["The free electrons' plasma energy is 6.72 eV (7.3 across c and 5.3 along c). The plasmon is given for light polarised across c, where the crystal conducts best. With the transitions between bands, the lowest plasmon lies at 12.58 eV, where that polarisation's ε₁ rises through zero and ε₂, with the free electrons' part, is 0.69.", "For light polarised across c, the ε₂ of the transitions between bands is already over 1 at 0.3 eV, the lowest energy that is looked at, so no onset is given. A clear window, in which it stays under 1 just above the plasmon, is looked for only where the plasmon lies under 5 eV.", "At 633 nm, by axis, ε is −12 + 13i across c and −2.0 + 19i along c. Depending on the polarisation, it reflects 70% across c and 55% along c, a contrast of 15 points.", "The absorption of a small sphere of it in water has no strong, clear peak between 0.5 and 5 eV, but rises to 82 μm² per μm³ by 5 eV. The sphere's plasmon needs ε₁ near −3.5 and a small ε₂.", "The remaining notes are on the crystal's structure and ground state.", "Another structure of this formula, one built by analogy with a form of LaGaBi₂, in space group P6/mmm, lies 22 meV per atom below the crystal."]}, "run_times": {"this_property": ["r²SCAN+rVV10 single point with independent-particle optics (4 atoms, 490 k-points, 245-point k-mesh for the optics, 73 bands, k·p interpolation between the k-points): 43 s on 4 vCPUs (AMD EPYC)."]}}